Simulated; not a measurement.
{"material": "amorphous Zr₅₀Bi₃₉Nb₁₁ oxide", "nominal_atomic_percent": {"Bi": 13.64, "Nb": 3.85, "O": 65.03, "Zr": 17.48}, "how_its_cells_were_made": "The learned potential PET-MAD-S 1.6 cooled 6 melts of about 103 atoms (starting temperature 4000 to 4500 K) at 89 to 99 K/ps, with its pressure corrected to DFT's, to 45% of their starting temperature, and then to 300 K in a few ps. VASP, in r²SCAN+rVV10 without spin, then relaxed each glass's atoms and volume at 0 K. Springs kept the hot anions from pairing. So fast a quench leaves more disorder than a real glass has, and the composition may really crystallise or unmix.", "cell": "Number 4 of 6. One cell's values scatter about the glass's.", "atoms_in_the_cell": {"Bi": 14, "Nb": 4, "O": 67, "Zr": 18}, "structure": {"method": "A learned potential's quench, last relaxed in r²SCAN+rVV10 by our DFT code.", "cubic_cell_side_angstrom": 11.516, "positions_angstrom": {"Bi": [[10.67, 4.02, 6.89], [7.76, 10.38, 6.64], [0.73, 7.43, 0.38], [3.81, 11.06, 5.32], [8.06, 6.8, 6.42], [1.67, 2.94, 4.97], [8.15, 5.2, 10.28], [9.85, 1.62, 3.13], [11.11, 10.74, 5.97], [9.11, 9.42, 3.03], [4.71, 7.59, 11.28], [1.95, 6.59, 6.64], [0.19, 3.68, 0.48], [6.48, 4.12, 2.17]], "Nb": [[6.95, 3.23, 6.16], [10.04, 5.64, 3.09], [6.55, 0.88, 3.36], [10.6, 8.01, 8.46]], "O": [[9.36, 9.72, 5.2], [5.09, 1.44, 8.72], [7.39, 7.18, 10.43], [4.11, 3.65, 9.3], [9.98, 6.3, 8.19], [4.3, 8.48, 9.22], [1.83, 9.9, 3.78], [6.76, 4.3, 8.97], [4.15, 5.99, 9.89], [2.33, 6.52, 4.57], [6.65, 2.68, 4.4], [2.06, 2.59, 11.41], [1.99, 1.52, 8.83], [4.5, 6.76, 3.07], [6.71, 8.55, 5.88], [8.57, 10.1, 0.1], [7.51, 11.29, 9.5], [8.79, 8.85, 7.99], [3.06, 1.55, 5.93], [0.79, 10.46, 9.96], [1.82, 7.14, 2.17], [2.93, 0.21, 1.0], [3.7, 5.62, 0.94], [1.83, 1.4, 3.19], [2.61, 8.24, 11.16], [9.47, 0.54, 1.41], [9.95, 3.01, 8.53], [10.91, 5.58, 1.43], [5.23, 3.7, 6.8], [7.79, 2.24, 10.38], [9.85, 0.62, 10.34], [5.71, 0.77, 11.2], [4.15, 9.31, 2.09], [1.64, 3.93, 2.01], [2.63, 8.64, 7.26], [0.83, 7.69, 9.21], [9.82, 7.43, 3.53], [11.32, 8.75, 6.89], [5.81, 9.72, 11.06], [10.04, 8.78, 10.17], [6.77, 11.12, 1.92], [7.25, 8.5, 2.95], [1.21, 5.14, 10.89], [4.49, 3.07, 0.38], [6.76, 6.0, 4.88], [6.67, 4.49, 0.06], [0.44, 0.52, 0.57], [5.86, 11.44, 4.85], [7.26, 2.15, 1.85], [4.51, 10.58, 7.27], [11.05, 11.46, 3.58], [7.5, 1.79, 7.11], [11.35, 2.22, 5.79], [4.3, 8.67, 5.02], [8.51, 4.31, 6.28], [6.41, 6.73, 7.75], [4.02, 6.48, 6.93], [8.52, 4.68, 2.66], [3.42, 10.84, 10.05], [3.92, 3.65, 3.17], [9.73, 11.51, 7.37], [2.25, 3.97, 7.0], [0.09, 9.53, 1.34], [6.41, 9.42, 8.38], [4.73, 1.0, 2.6], [10.99, 4.77, 4.36], [8.34, 0.54, 4.05]], "Zr": [[1.91, 0.59, 10.61], [5.97, 7.63, 4.11], [3.17, 2.25, 1.86], [10.62, 10.56, 11.32], [8.94, 1.33, 8.75], [3.35, 2.41, 7.77], [7.87, 0.57, 0.15], [5.35, 10.98, 9.28], [7.84, 9.08, 9.95], [5.78, 2.68, 10.31], [2.94, 8.32, 3.42], [4.87, 10.86, 1.08], [2.33, 9.11, 9.27], [5.08, 5.28, 8.21], [4.89, 8.43, 7.23], [3.15, 4.49, 10.95], [2.96, 5.38, 2.83], [1.12, 11.15, 2.34]]}}, "density": {"method": "The volume that VASP's r²SCAN+rVV10 gave after the learned potential's quench.", "known_error": "It was 4% from the measured density (root mean square) in 45 oxide glasses and dense films.", "g_per_cm3": 6.54}, "thermal_conductivity": {"method": "Calculated by the harmonic theory of Allen and Feldman, in r²SCAN+rVV10 without spin, by our plane-wave PAW DFT code. That relaxed the cell's atoms again at its volume, to 0.003 eV/Å, and found its force constants by perturbation theory, at 500 eV and Γ. They were interpolated to 4×4×4 wavevectors, with the long-ranged forces of the Born charges. A mode's diffusivity sums its couplings to the others by the heat flux, and we gave that sum's delta function a Gaussian's standard deviation of 0.95 meV, which is four spacings of the lower half of the modes. The modes have Bose–Einstein statistics, and the structure is frozen at every temperature. Anharmonicity, the long free paths of sound waves, any electrons' heat and a film's interfaces are left out.", "known_error": "It usually reads low, and it failed its check on films. For about 55 bulk oxide glasses at room temperature, it gave a median 0.8 of the measured value, and 0.65 to 1.1 for eight in ten. About a quarter of those were measured as diffusivities, which we multiplied by our own heat capacities. For 19 oxide and nitride films the median was 0.8 too, but that range was 0.5 to 1.6, and it predicted the changes between one laboratory's films no better than assuming none. In–Zn and In–Ga–Zn oxides read 0.45 to 0.75, and no oxide of Hf or Zr could be checked. Other temperatures are nearly unchecked, and the cold values can be much lower still, as Si₃N₄'s was at 100 K.", "at_300_k_w_per_m_k": 0.655, "along_x_y_and_z_at_300_k_w_per_m_k": [0.611, 0.711, 0.644], "by_temperature_w_per_m_k": {"100 K": 0.318, "150 K": 0.446, "200 K": 0.54, "250 K": 0.607, "300 K": 0.655, "400 K": 0.716, "500 K": 0.749, "600 K": 0.769}}, "dielectric_response": {"method": "Perturbation theory in r²SCAN+rVV10 by our DFT code, on a shifted 2×2×2 mesh, with the ions' part from the harmonic modes at Γ. One soft mode can dominate that part in a cell.", "known_error": "These weren't themselves checked against measurements. In 356 oxide cells both constants were a median 2% above those of a method in VASP, whose static constant erred by about 25% against measured oxides. That one was 1.6 to 1.8 times too high for five of nine films with much La or Zr, and only 0.4 to 0.6 of the four highest measured constants, those of Nb₂O₅, SrTa₂O₆, LaLuO₃ and a bismuth borate.", "electronic_dielectric_constant": 4.78, "static_dielectric_constant": 25.1, "mean_born_charges_e": {"Bi": 4.11, "Nb": 5.58, "O": -2.58, "Zr": 5.18}}, "run_times": ["r²SCAN+rVV10 relaxation, perturbation theory with a field and Allen–Feldman sums in our DFT code (103 atoms): 782 s on 16 vCPUs (AMD EPYC)."]}